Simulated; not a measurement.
{"molecule": "AsO", "what": "The cross section and rate for the ionisation of arsenic monoxide by electrons, with its polarisability, in the gas", "formula": "AsO", "about": "Each species is calculated as one molecule in vacuum, in its lowest form found. Molecules are chosen to fill series, and some have never been made.", "series": ["The ions of MO, in the gas", "The ions of As(O)Hₙ, in the gas", "The ions of AsOFₙ, in the gas", "The ions of AsOClₙ, in the gas", "The ions of AsOBrₙ, in the gas", "The ions of AsOIₙ, in the gas", "The ions of AsO(OH)ₙ, in the gas"], "method": {"structure": "The lowest form found of the neutral, a doublet, from starts that the learned potential OrbMol-v2 proposed. It was relaxed in ωB97X-D3(BJ), in PySCF.", "cross_section": "The binary-encounter-Bethe (BEB) model of Kim and Rudd (Phys. Rev. A 50, 3954), a formula with no fitted constant, on the binding and kinetic energies of Hartree–Fock orbitals from PySCF 2.15.1. Those are in def2-TZVP. The level with the largest share (95%) of the orbital that ωB97X-D3(BJ)'s ion lacks is moved to ωB97M-V's vertical ionisation energy, as is any that lies above that, and the others keep Hartree–Fock's energies, which are often too deep. The rates depend strongly on those levels, so they're rougher than the peak. It's the total over all the ions that a collision gives, but leaves out excitation followed by autoionisation. Orbitals of like energies are listed together. Atoms beyond Ne have that basis uncontracted, and SBKJC core potentials, after Huo and Kim (Chem. Phys. Lett. 319, 576). Ionisation from those cores is left out.", "on_G₀W₀'s_levels": "The same sum, on ωB97X-D3(BJ)'s orbitals in that basis, with their binding energies from PySCF's G₀W₀ (density-fitted, by analytic continuation), and with no level moved. Each estimates a band of the photoelectron spectrum, without spin–orbit coupling, though beyond about 20 eV a real band often breaks up into satellites. Levels that DFT puts deeper than 40 eV only keep DFT's energies, and are marked so. A level's make-up is Löwdin's, in the free atoms' orbitals. Each spin has levels of its own, which only roughly stand for the ion's multiplets.", "dipole_and_polarisability": "ωB97M-V without its VV10 term, in PySCF, with all electrons in x2c-TZVPPall and diffuse functions. The polarisability is the electronic part alone, from the dipole in small static fields."}, "checks_against_measurements": ["On 13 measured peak cross sections of main-group molecules (etchants, CO2 and halides of Si, Ga, Ge and Sn), BEB on Hartree–Fock's levels is off by a mean of 1.54 Å² (20.6%), and it misses the limits that were set beforehand (20% in values, 50% in their differences, and 85% of those with the right sign). Its mean signed error is -9.8%, and its largest is 3.71 Å². Its differences between related molecules are 38% off, and 10 of the 11 that are clearly not zero have the right sign. On those 13, BEB on G₀W₀'s levels is off by 22.7%, and misses the limits too. On 7 more (alcohols, oxides of nitrogen and C2H2), which are too few to judge, the two are off by 12.5% and 20.6%, or 16.1% and 19.5% with a rough value for SiMe4.", "The rates, and the cross sections away from the peak, aren't checked.", "On 240 measured photoelectron bands up to 20 eV, of 50 small closed-shell molecules with no metal (matched in order), G₀W₀ is off by a mean of 0.24 eV (1.6%) and at most 1.0 eV, which passes the limit of 3% that was set beforehand. On 58 measured first bands of closed shells, many with heavy atoms, G₀W₀ is off by a mean of 0.15 eV (1.3%) and at most 0.5 eV, which passes the limit of 3% that was set beforehand. Radicals' aren't checked.", "On 16 measured polarisabilities (of hydrides, halides, three metallocenes and OsO4), ωB97M-V is off by a mean of 0.31 Å³ (3.6%), which passes the limit of 6% that was set beforehand, as do its trends. It had no case like this one, so this counts as unchecked."], "vertical_ionisation_energy_eV": {"ωB97M-V": 8.42, "PBE0-D3(BJ)": 8.57, "r²SCAN-D4": 8.55, "B2GP-PLYP-D3(BJ)": 8.25, "CCSD(T)": 8.26}, "Hartree–Fock_orbitals_[binding_eV,kinetic_eV,electrons]": [[8.9, 25.1, 1, "moved to the ionisation energy"], [11.2, 20.1, 1], [13.5, 31.5, 1], [14.3, 44.4, 1], [14.7, 56.4, 1], [15.7, 52.5, 1], [16.9, 61.4, 1], [19.4, 42.0, 1], [21.4, 31.5, 1], [34.9, 67.1, 1], [37.1, 74.9, 1], [560.6, 794.6, 2]], "BEB_cross_section_Å²": {"10 eV": 0.186, "12 eV": 0.465, "15 eV": 0.998, "20 eV": 2.03, "30 eV": 3.49, "50 eV": 4.59, "70 eV": 4.8, "100 eV": 4.64, "200 eV": 3.67, "500 eV": 2.16, "1000 eV": 1.31}, "its_peak": {"eV": 72, "Å²": 4.8}, "BEB_rate_coefficient_for_Maxwellian_electrons_m³_per_s": {"kT = 2 eV": {"value": 2.4e-16, "with_the_methods'_highest_and_lowest_ionisation_energies": [2.2e-16, 2.6e-16]}, "kT = 3 eV": {"value": 1.5e-15, "with_the_methods'_highest_and_lowest_ionisation_energies": [1.4e-15, 1.6e-15]}, "kT = 5 eV": {"value": 8e-15, "with_the_methods'_highest_and_lowest_ionisation_energies": [7.8e-15, 8.3e-15]}, "kT = 10 eV": {"value": 3.7e-14, "with_the_methods'_highest_and_lowest_ionisation_energies": [3.6e-14, 3.7e-14]}}, "on_G₀W₀'s_levels": {"G₀W₀_levels_[binding_eV,kinetic_eV,electrons,make-up]": [[8.3, 29.2, 1, "74% As 4p, 24% O 2p"], [12.0, 46.9, 1, "76% O 2p, 23% As 4p"], [12.7, 46.2, 3, "68% O 2p, 24% As 4p"], [13.2, 48.9, 2, "68% O 2p, 22% As 4p"], [17.9, 31.2, 1, "61% As 4s, 21% O 2p"], [18.8, 29.2, 1, "65% As 4s"], [29.6, 69.0, 2, "73% O 2s"], [523.3, 793.9, 2, "100% O 1s", "DFT's"]], "BEB_cross_section_Å²": {"10 eV": 0.181, "12 eV": 0.393, "15 eV": 1.07, "20 eV": 2.23, "30 eV": 3.83, "50 eV": 5.09, "70 eV": 5.34, "100 eV": 5.17, "200 eV": 4.1, "500 eV": 2.41, "1000 eV": 1.46}, "its_peak": {"eV": 72, "Å²": 5.34}, "BEB_rate_coefficient_for_Maxwellian_electrons_m³_per_s": {"kT = 2 eV": 2.3e-16, "kT = 3 eV": 1.5e-15, "kT = 5 eV": 8.6e-15, "kT = 10 eV": 4e-14}, "agreement": "Its first level, at 8.35 eV, is within 1% of ωB97M-V's vertical ionisation energy without its spin–orbit shift. Its peak is 11% above that on Hartree–Fock's levels, and its rate at kT = 3 eV is 3% above theirs."}, "in_ωB97M-V": {"dipole_moment_D": 2.81, "mean_polarisability_Å³": 4.78}, "atoms_in_ωB97X-D3(BJ)_Å": "As 0.000 0.000 0.000; O -0.197 0.718 1.429", "run_times": ["ωB97X-D3(BJ) relaxations of a neutral species, with its vibrations, and its single points in four functionals and with spin–orbit coupling, and its ions at that structure, its Hartree–Fock orbitals and its dipole in small fields, in PySCF (2 atoms): 67 s on 4 vCPUs (AMD EPYC).", "ωB97X-D3(BJ) single points of a neutral and its cation, with the neutral's Hartree–Fock orbitals and G0W0 levels, in PySCF (2 atoms): 21 s on 4 vCPUs (AMD EPYC)."]}